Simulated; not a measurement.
{"formula": "Bi2Te3", "space_group": "R-3m", "property": "a calculation that gave no result", "of": "the electronic and static permittivities, Born charges and optical vibrations at Γ", "method": {"name": "the dielectric response, starting from the crystal as relaxed in LDA", "program": "our DFT code", "in_general": "Perturbation theory gives the electronic permittivity and Born charges, without dispersion corrections. Where it can't take the ground state's functional, the crystal is relaxed in another. Harmonic vibrations give the ions' part. Against measurements, r²SCAN's electronic permittivity was typically 5% off (HSE06's 2%), at worst 31% high or 66% low, and the top frequency 3%. Across 120 crystals, r²SCAN's static permittivity was typically 4% off below 20, and 21% above. Our DFT code gives the electrons' response and force constants. A repeat uses VASP. Our own scripts take slopes where VASP gives only forces or Berry phases, impose symmetry and sum rules, find the modes, and apply Gonze and Lee's formulas."}, "notes": ["Its times may leave out other runs that it had begun."], "structure": {"cell": {"a": 4.349, "c": 29.971}, "sites": [["Bi", "6c", 0, 0, 0.4001], ["Te", "3a", 0, 0, 0], ["Te", "6c", 0, 0, 0.2093]], "relaxed_in": "LDA", "starting_structure": "a measured one from the Crystallography Open Database"}, "notes_on_the_results": {"notes": ["It was stopped before it finished."]}, "run_times": {"this_calculation": ["Our DFT code, LDA DFPT Γ-point phonons, permittivity and Born charges with their ground state, unfinished (5 atoms, 338 k-points): 75 min on 16 vCPUs (Intel Xeon)."]}}